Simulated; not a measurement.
{"formula": "NaTcF6", "space_group": "R-3", "property": "band gap", "method": {"name": "HSE06, without phonons or spin–orbit coupling", "program": "dft", "known_error": "In our one test on a magnet of a 4d or 5d metal HSE06's gap was about 2 eV wider than the measured one, and in 44 magnetic insulators of 3d metals it missed by 0.7 eV on average."}, "notes": ["The least direct gap is taken within one spin.", "Coordinates of k are in the reciprocal axes of the conventional cell.", "The remaining notes are on the crystal's structure and ground state.", "r²SCAN can choose the wrong magnetic order, or give one to a crystal that really has none."], "caution": "The crystal's structure or ground state is in some doubt; see the notes after the results.", "structure": {"cell": {"a": 5.259, "c": 14.827}, "sites": [["Na", "3a", 0, 0, 0], ["Tc", "3b", 0, 0, 0.5], ["F", "18f", 0.0167, 0.2956, 0.5748]], "relaxed_in": "r²SCAN", "starting_structure": "a calculated one from the Alexandria database"}, "values": {"band_gap_eV": 2.01, "gap_type": "indirect", "valence_top_at": "zone-boundary point k = (0.5, 0, 0.5)", "conduction_bottom_at": "Γ", "least_direct_gap_eV": 2.11, "least_direct_gap_at": "zone-boundary point k = (0.5, 0, 0.5)"}, "ground_state": {"method": "r²SCAN", "program": "dft", "energy_above_hull_meV_per_atom": 0, "band_gap_eV": 0.33, "magnetic_order": "ferromagnetic", "kind_of_order_is_decided_in_this_method": false}, "notes_on_the_results": {"notes": ["Both edges belong to the majority spin.", "The remaining notes are on the crystal's structure and ground state.", "The magnetic order is undecided, since the lowest states are too close to rank with confidence.", "The gap depends on the order: in r²SCAN and on the same k-points, another state, with opposed spins and no net moment, has a gap that is 0.08 eV wider."]}, "run_times": {"this_property": ["HSE06 single point with band energies (8 atoms, 4×4×4 k-mesh, bands at 1 k-point, spin-polarised): 9 s on 16 vCPUs (AMD EPYC)."]}}